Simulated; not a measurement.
{"series": "on β-Si₃N₄(0001) with 6.0 NH₂ and 6.0 NH per nm²: first a precursor of Si binds at N–H and loses Cl as HCl; and in this step the radical NH₂ replaces the grafted group's Cl, which leaves as a radical", "what_changes": "the rest of the precursor", "about": "These values are gathered from the members' own records, and the series may have further members that aren't given here. A pair of members is compared in the methods that have both. The methods disagree on it if two put it in opposite orders, each by more than any stated margin, and it's otherwise too close to tell if one is within that margin. Signs are counted likewise. A percentage is null where the mean size is within the margin. Agreement between methods doesn't show that they're right.", "quantities": [{"quantity": "the largest rise on the whole way from the reactants to the products, any desorption included, in eV", "methods_and_checks": ["Plane-wave PAW DFT on slabs in the DFT code, with no zero-point terms. A learned potential proposed the structures, r²SCAN+rVV10 converged them, and any other method is a single point on those. This sort of step hasn't been checked against measurements. Where 17 of our saddles' energies from the gas were set against experiments, mostly for small molecules on silicon and metals, r²SCAN+rVV10 was off by 0.38 eV on average (70% of their mean size), and too low in 16. On the same structures the error was 0.30 eV (55%) in rev-vdW-DF2, 0.28 eV (51%) in RPBE. RPBE has no dispersion term, so can put a state that dispersion binds, as it does a large adsorbed molecule, far too high. The methods' agreement is therefore also counted without it. A value “on a cluster” is a hybrid's on the slab, corrected to the named method on a cluster that is cut from it, and so isn't independent of that hybrid's."], "members": [{"member": "SiCl₄", "note": "Its own record lists a doubt. The program warned of one of its states in HSE06-D3(BJ).", "r²SCAN+rVV10": 1.41, "HSE06-D3(BJ)": 0.81, "rev-vdW-DF2": 1.61, "RPBE": 1.21}, {"member": "SiHCl₃", "note": "Its own record lists a doubt. The program warned of one of its states in HSE06-D3(BJ).", "r²SCAN+rVV10": 1.26, "HSE06-D3(BJ)": 0.65, "rev-vdW-DF2": 1.43}], "agreement": {"margin": 0.03, "all methods but RPBE": {"on_each_member's_sign": {"agree": 2, "disagree": 0}, "on_each_pair's_order": {"agree": 1, "disagree": 0}}, "all methods": {"on_each_member's_sign": {"agree": 2, "disagree": 0}, "on_each_pair's_order": {"agree": 1, "disagree": 0}}, "HSE06-D3(BJ) against r²SCAN+rVV10": {"on_each_member's_sign": {"agree": 2, "disagree": 0}, "on_each_pair's_order": {"agree": 1, "disagree": 0}, "mean_difference": -0.605, "mean_absolute_difference_as_percent_of_the_mean_size": 45.3, "mean_absolute_difference_in_changes_between_members_as_percent_of_their_mean_size": 6.7}, "rev-vdW-DF2 against r²SCAN+rVV10": {"on_each_member's_sign": {"agree": 2, "disagree": 0}, "on_each_pair's_order": {"agree": 1, "disagree": 0}, "mean_difference": 0.185, "mean_absolute_difference_as_percent_of_the_mean_size": 13.9, "mean_absolute_difference_in_changes_between_members_as_percent_of_their_mean_size": 20.0}}}, {"quantity": "the saddle's energy from the gas, in eV", "methods_and_checks": ["Plane-wave PAW DFT on slabs in the DFT code, with no zero-point terms. A learned potential proposed the structures, r²SCAN+rVV10 converged them, and any other method is a single point on those. This sort of step hasn't been checked against measurements. Where 17 of our saddles' energies from the gas were set against experiments, mostly for small molecules on silicon and metals, r²SCAN+rVV10 was off by 0.38 eV on average (70% of their mean size), and too low in 16. On the same structures the error was 0.30 eV (55%) in rev-vdW-DF2, 0.28 eV (51%) in RPBE. RPBE has no dispersion term, so can put a state that dispersion binds, as it does a large adsorbed molecule, far too high. The methods' agreement is therefore also counted without it. A value “on a cluster” is a hybrid's on the slab, corrected to the named method on a cluster that is cut from it, and so isn't independent of that hybrid's."], "members": [{"member": "SiCl₄", "note": "Its own record lists a doubt.", "r²SCAN+rVV10": 0.01, "CCSD(T) on a cluster": 0.13, "HSE06-D3(BJ)": 0.08, "rev-vdW-DF2": -0.02, "RPBE": 0.5, "ωB97M-V on a cluster": 0.07}, {"member": "SiHCl₃", "note": "Its own record lists a doubt.", "r²SCAN+rVV10": 0.11, "CCSD(T) on a cluster": 0.3, "HSE06-D3(BJ)": 0.18, "rev-vdW-DF2": -0.02, "RPBE": 0.39, "ωB97M-V on a cluster": 0.22}], "agreement": {"margin": 0.03, "all methods but CCSD(T) on a cluster and RPBE and ωB97M-V on a cluster": {"on_each_member's_sign": {"agree": 0, "disagree": 0, "too_close_to_tell": 2}, "on_each_pair's_order": {"agree": 0, "disagree": 0, "too_close_to_tell": 1}}, "all methods": {"on_each_member's_sign": {"agree": 0, "disagree": 0, "too_close_to_tell": 2}, "on_each_pair's_order": {"agree": 0, "disagree": 1}}, "HSE06-D3(BJ) against r²SCAN+rVV10": {"on_each_member's_sign": {"agree": 1, "disagree": 0, "too_close_to_tell": 1}, "on_each_pair's_order": {"agree": 1, "disagree": 0}, "mean_difference": 0.07, "mean_absolute_difference_as_percent_of_the_mean_size": 116.7, "mean_absolute_difference_in_changes_between_members_as_percent_of_their_mean_size": 0.0}, "rev-vdW-DF2 against r²SCAN+rVV10": {"on_each_member's_sign": {"agree": 0, "disagree": 0, "too_close_to_tell": 2}, "on_each_pair's_order": {"agree": 0, "disagree": 0, "too_close_to_tell": 1}, "mean_difference": -0.08, "mean_absolute_difference_as_percent_of_the_mean_size": 133.3, "mean_absolute_difference_in_changes_between_members_as_percent_of_their_mean_size": 100.0}, "CCSD(T) on a cluster against r²SCAN+rVV10": {"on_each_member's_sign": {"agree": 1, "disagree": 0, "too_close_to_tell": 1}, "on_each_pair's_order": {"agree": 1, "disagree": 0}, "mean_difference": 0.155, "mean_absolute_difference_as_percent_of_the_mean_size": 258.3, "mean_absolute_difference_in_changes_between_members_as_percent_of_their_mean_size": 70.0}, "RPBE against r²SCAN+rVV10": {"on_each_member's_sign": {"agree": 1, "disagree": 0, "too_close_to_tell": 1}, "on_each_pair's_order": {"agree": 0, "disagree": 1}, "mean_difference": 0.385, "mean_absolute_difference_as_percent_of_the_mean_size": 641.7, "mean_absolute_difference_in_changes_between_members_as_percent_of_their_mean_size": 210.0}, "ωB97M-V on a cluster against r²SCAN+rVV10": {"on_each_member's_sign": {"agree": 1, "disagree": 0, "too_close_to_tell": 1}, "on_each_pair's_order": {"agree": 1, "disagree": 0}, "mean_difference": 0.085, "mean_absolute_difference_as_percent_of_the_mean_size": 141.7, "mean_absolute_difference_in_changes_between_members_as_percent_of_their_mean_size": 50.0}}}, {"quantity": "the reaction energy, in eV", "methods_and_checks": ["Plane-wave PAW DFT on slabs in the DFT code, with no zero-point terms. A learned potential proposed the structures, r²SCAN+rVV10 converged them, and any other method is a single point on those. This sort of step hasn't been checked against measurements. Where 17 of our saddles' energies from the gas were set against experiments, mostly for small molecules on silicon and metals, r²SCAN+rVV10 was off by 0.38 eV on average (70% of their mean size), and too low in 16. On the same structures the error was 0.30 eV (55%) in rev-vdW-DF2, 0.28 eV (51%) in RPBE. RPBE has no dispersion term, so can put a state that dispersion binds, as it does a large adsorbed molecule, far too high. The methods' agreement is therefore also counted without it. A value “on a cluster” is a hybrid's on the slab, corrected to the named method on a cluster that is cut from it, and so isn't independent of that hybrid's."], "members": [{"member": "SiCl₄", "note": "Its own record lists a doubt.", "r²SCAN+rVV10": 0.09, "HSE06-D3(BJ)": 0.02, "rev-vdW-DF2": -0.03, "RPBE": 0.05}, {"member": "SiHCl₃", "note": "Its own record lists a doubt.", "r²SCAN+rVV10": 0.23, "CCSD(T) on a cluster": 0.04, "HSE06-D3(BJ)": 0.16, "rev-vdW-DF2": 0.11, "RPBE": 0.21, "ωB97M-V on a cluster": 0.09}], "agreement": {"margin": 0.03, "all methods but RPBE and CCSD(T) on a cluster and ωB97M-V on a cluster": {"on_each_member's_sign": {"agree": 1, "disagree": 0, "too_close_to_tell": 1}, "on_each_pair's_order": {"agree": 1, "disagree": 0}}, "all methods": {"on_each_member's_sign": {"agree": 1, "disagree": 0, "too_close_to_tell": 1}, "on_each_pair's_order": {"agree": 1, "disagree": 0}}, "HSE06-D3(BJ) against r²SCAN+rVV10": {"on_each_member's_sign": {"agree": 1, "disagree": 0, "too_close_to_tell": 1}, "on_each_pair's_order": {"agree": 1, "disagree": 0}, "mean_difference": -0.07, "mean_absolute_difference_as_percent_of_the_mean_size": 43.8, "mean_absolute_difference_in_changes_between_members_as_percent_of_their_mean_size": 0.0}, "rev-vdW-DF2 against r²SCAN+rVV10": {"on_each_member's_sign": {"agree": 1, "disagree": 0, "too_close_to_tell": 1}, "on_each_pair's_order": {"agree": 1, "disagree": 0}, "mean_difference": -0.12, "mean_absolute_difference_as_percent_of_the_mean_size": 75.0, "mean_absolute_difference_in_changes_between_members_as_percent_of_their_mean_size": 0.0}, "RPBE against r²SCAN+rVV10": {"on_each_member's_sign": {"agree": 2, "disagree": 0}, "on_each_pair's_order": {"agree": 1, "disagree": 0}, "mean_difference": -0.03, "mean_absolute_difference_as_percent_of_the_mean_size": 18.8, "mean_absolute_difference_in_changes_between_members_as_percent_of_their_mean_size": 14.3}}}]}